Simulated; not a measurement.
{"formula": "Zn2Co3O8", "space_group": "P6_3mc", "property": "refractive index and optical absorption", "method": {"name": "r²SCAN+U by independent particles, moved to HSE06's gap, without excitons, local fields, phonons or spin–orbit coupling", "program": "dft", "known_error": "We have no test on magnets, and in our tests on 54 other crystals with direct gaps over 1.2 eV, it missed the refractive index measured below the gap by 3% on average."}, "notes": ["In a magnet one shift for all transitions is crude, and those within an ion's own shell, which colour many such crystals, are missing.", "The onsets share the error of HSE06's gap. In our tests on 44 magnetic insulators of 3d metals, HSE06 missed the measured gap, mostly an edge of absorption, by 0.7 eV on average, and was usually too wide.", "The remaining notes are on the crystal's structure and ground state.", "In our tests on oxides, the gap in r²SCAN with a U missed measured ones by 0.5 eV on average, and was about as often too wide as too narrow.", "r²SCAN+U can choose the wrong magnetic order, or give one to a crystal that really has none."], "caution": "Some of these results are doubtful; see the notes after them.", "structure": {"cell": {"a": 5.645, "c": 9.215}, "sites": [["Zn", "2b", "1/3", "2/3", 0], ["Zn", "2b", "1/3", "2/3", 0.3956], ["Co", "6c", 0.1639, 0.8361, 0.6812], ["O", "2a", 0, 0, 0.0746], ["O", "2b", "1/3", "2/3", 0.7886], ["O", "6c", 0.1569, 0.8431, 0.2804], ["O", "6c", 0.4815, 0.5185, 0.5658]], "relaxed_in": "r²SCAN+U (U = 2.3 eV on Co)", "starting_structure": "a calculated one from the Materials Project"}, "values": {"refractive_index_at_long_wavelengths": 2.76, "electronic_permittivity": 7.62, "refractive_index_at_589_nm": 3.3, "refractive_index_at_589_nm_by_polarisation": {"across c": 3.49, "along c": 2.91}, "birefringence_at_long_wavelengths": 0.338, "birefringence_at_589_nm": 0.615, "abbe_number": null, "onset_of_direct_absorption_at_1_per_μm_eV": 2.36, "onset_above_band_gap_eV": 0.04, "onset_of_direct_absorption_at_10_per_μm_eV": 2.37, "direct_absorption_at_589_nm_per_μm": 0, "efficiency_of_an_ideal_solar_cell_0.5_μm_thick_by_direct_absorption_percent": 15.1}, "ground_state": {"method": "r²SCAN+U", "program": "dft", "energy_above_hull_meV_per_atom": 112, "magnetic_order": "antiferromagnetic"}, "notes_on_the_results": {"notes": ["Every transition is moved up by 0.97 eV, which makes the least direct gap 2.36 eV, as in HSE06. The band gap in HSE06 is 2.32 eV, and without phonons nothing is absorbed between the two.", "The transition across r²SCAN+U's least direct gap is weak: its Kane energy 2|p|²/m is 0.11 eV, as a mean over polarisations (0.13 across c and 0.07 along c). That is summed over the 2 transitions within about 0.03 eV of the lowest. The first transition at that point whose mean Kane energy is 1 eV or more lies 1.64 eV higher. But absorption is strong just above that gap, so the transition across the least direct gap doesn't describe the edge.", "Up to 9 eV, the mean ε₂, smoothed by 0.1 eV, has peaks of 7.1 at 2.5 eV and 11 at 4.0 eV.", "The mean index rises by 0.2100 from 656 to 486 nm, for an Abbe number of 11.0, which doesn't count, since the crystal absorbs at or near those wavelengths.", "Sunlight (AM1.5G) offers 8.6 mA/cm² above the band gap of 2.32 eV, of which a film 500 nm thick on a mirror, with no reflection at its front, absorbs 8.1. With only the radiative loss of a perfect absorber with that gap, a film's efficiency would be 15.1%.", "The order of its spins splits polarisations that the given structure makes alike, so the spread of the onsets is unsure, and the birefringence may owe something to that order.", "The remaining notes are on the crystal's structure and ground state.", "Learned potentials relaxed some other structures of this formula and put them higher, and DFT didn't calculate them, so one may still be lower."]}, "run_times": {"this_property": ["HSE06 single point with band energies (52 atoms, 16 k-points, bands at 3 k-points, spin-polarised): 3.1 min on 32 vCPUs (AMD EPYC).", "r²SCAN+U single point with independent-particle optics (52 atoms, 96 k-points, 431 bands, k·p interpolation between the k-points, spin-polarised): 6.7 min on 16 vCPUs (AMD EPYC).", "r²SCAN+U single point with independent-particle optics (52 atoms, 96 k-points, 1 k-point for the optics, 122 empty bands, spin-polarised): 11 min on 16 vCPUs (AMD EPYC).", "Together these used 6.3 vCPU-hours."]}}